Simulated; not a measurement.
{"formula": "Sc2NiIn2Sn4", "space_group": "Cmmm", "property": "plasma frequency and Fermi velocity", "method": {"name": "r²SCAN", "program": "The DFT code and BoltzTraP2 26.3.1", "known_error": "In our tests on 28 metals, its plasma frequencies missed the measured ones by 13% in the median and were mostly too high, most of all in the magnets Fe and FeSn, at 1.7 and 2.6 times the measured."}, "notes": ["BoltzTraP2 interpolated the bands from 3184 irreducible k-points. The sums over the Fermi surface are at 300 K, without spin–orbit coupling. The plasma frequency is Drude's, unscreened. All electrons are taken to have one mean free path λ, which isn't calculated. Correlations that make electrons heavier are left out."], "values": {"plasma_frequency_eV": 4.63, "rms_fermi_velocity_1e5_m_per_s": 6.36, "resistivity_times_mean_free_path_1e-16_ohm_m2": 16.0, "lowest_plasma_frequency_eV": 3.17, "highest_plasma_frequency_eV": 5.87, "resistivity_times_mean_free_path_along_best_axis_1e-16_ohm_m2": 10.4, "resistivity_times_mean_free_path_along_worst_axis_1e-16_ohm_m2": 30.4}, "structure": {"cell": {"a": 4.244, "b": 22.011, "c": 4.274}, "sites": [["Sc", "4i", 0, 0.1831, 0], ["Ni", "2c", 0.5, 0, 0.5], ["In", "4j", 0, 0.073, 0.5], ["Sn", "4i", 0, 0.4283, 0], ["Sn", "4j", 0, 0.2974, 0.5]], "relaxed_in": "r²SCAN", "starting_structure": "a calculated one, made by putting other elements into a structure from the Materials Project or the Crystallography Open Database and relaxing it with the learned potential PET-OMat"}, "ground_state": {"method": "r²SCAN", "program": "dft", "energy_above_hull_meV_per_atom": 12, "magnetic_order": "none"}, "notes_on_the_results": {"notes": ["The plasma frequency is 5.87 eV along a, 4.45 along c and 3.17 along b, with a root mean square of 4.63. On their own k-mesh, these sums have 0.45 states per eV and atom at the Fermi level.", "The resistivity times λ is 10.4 × 10⁻¹⁶ Ω m² along a, 17.3 along c and 30.4 along b, with a harmonic mean of 16.0."]}, "run_times": {"this_property": ["r²SCAN single point with band energies, 8 runs (9 atoms, 243 k-points): from 9 s (bands at 85 k-points) to 36 s (bands at 1,592 k-points) on 16 vCPUs (AMD EPYC), summing to 2.9 min.", "BoltzTraP2, band interpolation and Boltzmann transport, 3 runs (9 atoms, 6 bands): from 6 s (85 irreducible k-points) to 14 s (1,269 irreducible k-points) on 4 vCPUs (AMD EPYC), summing to 26 s.", "BoltzTraP2, band interpolation and Boltzmann transport (9 atoms, 6 bands, 3,184 irreducible k-points): 47 s on 32 vCPUs (AMD EPYC).", "Together these used 73 vCPU-minutes."]}}